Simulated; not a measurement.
{"formula": "MgPd15Cu4", "space_group": "P4/mmm", "property": "plasma frequency and Fermi velocity", "method": {"name": "r²SCAN", "program": "The DFT code and BoltzTraP2 26.3.1", "known_error": "In our tests on 28 metals, its plasma frequencies missed the measured ones by 13% in the median and were mostly too high, most of all in the magnets Fe and FeSn, at 1.7 and 2.6 times the measured."}, "notes": ["BoltzTraP2 interpolated the bands from 8820 irreducible k-points. The sums over the Fermi surface are at 300 K, without spin–orbit coupling. The plasma frequency is Drude's, unscreened. All electrons are taken to have one mean free path λ, which isn't calculated. Correlations that make electrons heavier are left out."], "caution": "Some of these results are doubtful; see the notes after them.", "structure": {"cell": {"a": 3.86, "c": 19.235}, "sites": [["Mg", "1a", 0, 0, 0], ["Pd", "1c", 0.5, 0.5, 0], ["Pd", "2e", 0, 0.5, 0.5], ["Pd", "2h", 0.5, 0.5, 0.2035], ["Pd", "2h", 0.5, 0.5, 0.4013], ["Pd", "4i", 0, 0.5, 0.1043], ["Pd", "4i", 0, 0.5, 0.3025], ["Cu", "2g", 0, 0, 0.2035], ["Cu", "2g", 0, 0, 0.4011]], "relaxed_in": "r²SCAN", "starting_structure": "a calculated one from the Alexandria database"}, "values": {"plasma_frequency_eV": 5.14, "rms_fermi_velocity_1e5_m_per_s": 3.66, "resistivity_times_mean_free_path_1e-16_ohm_m2": 8.31, "lowest_plasma_frequency_eV": 4.82, "highest_plasma_frequency_eV": 5.29, "resistivity_times_mean_free_path_along_best_axis_1e-16_ohm_m2": 8.0, "resistivity_times_mean_free_path_along_worst_axis_1e-16_ohm_m2": 9.03}, "ground_state": {"method": "r²SCAN", "program": "dft", "energy_above_hull_meV_per_atom": 12, "magnetic_order": "none"}, "notes_on_the_results": {"notes": ["The plasma frequency is 5.29 eV in the ab plane and 4.82 along c, with a root mean square of 5.14. On their own k-mesh, these sums have 1.08 states per eV and atom at the Fermi level.", "The resistivity times λ is 8.00 × 10⁻¹⁶ Ω m² in the ab plane and 9.03 along c, with a harmonic mean of 8.31.", "These figures aren't quite converged: between the two densest k-meshes that were used, the lowest, the middle and the highest plasma frequency differ by 0.24, 0.22 and 0.22 eV, and their root mean square by 4%."]}, "run_times": {"this_property": ["r²SCAN single point with band energies, 43 runs (20 atoms, 162 k-points): from 17 s (bands at 44 k-points) to 2.1 min (bands at 420 k-points) on 16 vCPUs, summing to 53 min.", "BoltzTraP2, band interpolation and Boltzmann transport, 5 runs (20 atoms, 15 bands): from 5 s (44 irreducible k-points) to 16 s (1,224 irreducible k-points) on 4 vCPUs (Intel Xeon), summing to 46 s.", "BoltzTraP2, band interpolation and Boltzmann transport, 2 runs (20 atoms, 15 bands): 58 s (3,250 irreducible k-points) and 7.0 min (8,820 irreducible k-points) on 32 vCPUs (Intel Xeon).", "Together these used 18 vCPU-hours."]}}